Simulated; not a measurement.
{"material": "amorphous SiO₂/largely crystalline HfO₂ with an oxide layer of 75% Po and 25% Ga", "family": "dipole layers between amorphous silica and largely crystalline hafnia", "design": {"dopant": "Po", "codopant": "Ga", "share": 25}, "added_cations_1e14_per_cm2": {"Ga": 1.81, "Po": 5.44}, "method": "Learned potentials made this structure. NEP89 quenched the two films, and PET-MAD relaxed them, and then, with every mass set to 25 u, melted the middle of the stack at 5000 K, held it at 3200 K for 4.5 ps, cooled it to 1400 K in 9 ps and then to 100 K, and relaxed it. r²SCAN at 500 eV (PAW, Γ point, dipole correction) then relaxed it for up to 12 steps, towards 0.12 eV/Å. Atoms tagged 0 stayed where the potentials put them, and those tagged 2 moved as one body. The undoped stacks' and crystalline oxides' values were calculated beforehand in the DFT code, with the same PAW files. A threshold shift is the vacuum step of a blank, which is the same stack with a layer of HfO₂, less this stack's.", "check_against_measurements": "This method missed its check: for six elements, differences between mean shifts were 0.32 V off, where 0.25 was allowed and predicting no change gives 0.44. That supports a large change's direction, and not its size. The other quantities are unchecked. No measured shift was compared for Ga. No measured shift was compared for Po.", "limits": "There is no silicon channel, gate metal or fixed charge, and the layer was put at the interface by hand. The potentials have no explicit long-range electrostatics. PET-MAD's energies favour large dipoles more than r²SCAN's do, so it probably exaggerates differences between layers. The slab's free faces can set its gap. The melt's height is fixed by an assumed volume for each oxide, which the added thickness mostly repeats.", "note": "This is one small glass. Its step scatters from glass to glass by 0.6 to 1.2 V, depending on the layer, so only the mean of many is a prediction. A state's shares are as the DFT code divides it among the atoms, and another division would give other shares.", "zero_of_the_shifts": "The blank only adds HfO₂ to HfO₂, which should shift nothing, yet its vacuum step lies 0.26 ± 0.05 V from that of the stack with no layer, for an unknown cause. So the zero of these shifts is unsure by about that much, and those from the blank were mostly more negative than the measured ones.", "threshold_shift_of_all_cells_V": {"mean": -0.705, "standard_error": 0.066, "cells": 123, "mean_from_the_stack_with_no_layer": -0.446}, "r2SCAN": {"vacuum_step_hafnia_less_silica_eV": -1.36, "slab_gap_eV": 3.011, "highest_filled_state_shares": {"Si": 0.0, "O": 0.95, "Hf": 0.04, "Ga": 0.0, "Po": 0.01}, "lowest_empty_state_shares": {"Si": 0.0, "O": 0.47, "Hf": 0.04, "Ga": 0.0, "Po": 0.48}, "threshold_shift_V": -0.18, "largest_force_left_eV_per_angstrom": 0.188, "dopants": {"Ga": {"effective_coordination_number": 3.99, "oxygen_bond_angstrom": 1.863, "share_of_its_oxygens_on_Si": 0.62, "share_of_its_oxygens_on_Hf": 0.12}, "Po": {"effective_coordination_number": 4.08, "oxygen_bond_angstrom": 2.127, "share_of_its_oxygens_on_Si": 0.35, "share_of_its_oxygens_on_Hf": 0.61}}, "Si_O_Si_bridges": 39, "oxygens_on_one_Si": 18, "O_O_bonds": 0}, "structure_from_the_learned_potentials": {"cell_angstrom": [10.5, 10.5, 30.0], "elements": "Si O Si O O O O Si Si Si O Si Si O O O O O Si O O O Si Si O O Si O O Si Si O Si O O O O O Si O O Si O O O O O Si Si O O O O Si Si O O O O O O Si Si O O O O Si O Si O O O Hf Hf O Hf Hf O Hf Hf O O O O O O O O O Hf Hf Hf O O O O O O O Hf Hf Hf Hf O O O O Hf O O O Hf O O Hf O O O O O Hf O O O O O Hf O O O O Hf O Hf Hf Hf Hf O O O O O Hf Ga Po O Po Po O O O Po O O O O Ga Po O O O O O O Po O", "tags": "11111001000011011001110101010110000100111000010100101100000111001011101122211121121121111122211112121112121211111212221211212212111211111211122111111111111111111111111", "positions_angstrom": [[6.314, 6.885, 9.778], [8.089, 9.35, 14.39], [3.138, 5.274, 12.868], [5.06, 2.508, 15.519], [7.315, 0.268, 10.131], [4.228, 0.771, 6.218], [3.615, 0.023, 8.572], [0.281, 5.34, 9.927], [8.544, 1.323, 6.333], [1.654, 8.799, 6.838], [7.317, 7.693, 6.315], [6.32, 3.353, 6.37], [5.766, 9.128, 17.742], [7.376, 3.702, 9.847], [10.498, 6.438, 8.759], [7.023, 6.101, 11.009], [8.268, 6.808, 13.75], [3.289, 8.769, 6.669], [4.272, 9.977, 7.187], [6.37, 8.469, 9.842], [0.81, 8.977, 11.655], [5.877, 7.79, 14.138], [1.027, 1.058, 6.049], [5.96, 3.074, 9.415], [3.034, 5.487, 8.234], [5.502, 2.091, 10.591], [7.544, 6.204, 6.957], [3.277, 5.095, 11.236], [8.376, 9.32, 8.198], [5.6, 1.35, 12.023], [7.861, 4.715, 10.996], [3.107, 3.1, 7.344], [0.102, 6.146, 7.179], [7.594, 2.522, 5.785], [7.888, 10.376, 5.918], [7.038, 1.396, 12.845], [9.104, 5.886, 6.65], [1.35, 9.315, 8.379], [4.38, 1.396, 14.558], [9.795, 0.131, 10.148], [9.446, 4.805, 10.648], [2.081, 4.222, 7.879], [1.308, 1.248, 7.654], [0.946, 4.78, 6.872], [2.177, 1.953, 5.271], [0.417, 0.932, 12.553], [8.712, 1.345, 7.978], [6.602, 9.564, 10.973], [7.343, 9.203, 6.918], [6.665, 4.953, 6.377], [3.787, 1.9, 17.874], [1.139, 9.95, 5.791], [5.331, 10.268, 11.66], [3.842, 5.375, 9.71], [8.544, 0.18, 9.102], [5.803, 9.532, 7.31], [6.145, 2.661, 7.848], [0.892, 7.412, 6.529], [7.179, 6.339, 8.536], [3.884, 7.182, 16.433], [1.195, 4.104, 9.315], [0.531, 0.025, 11.21], [2.012, 0.276, 8.766], [4.918, 3.121, 5.533], [0.989, 6.22, 11.088], [10.025, 1.533, 5.689], [1.766, 0.624, 10.31], [7.34, 8.106, 13.583], [4.822, 4.174, 9.387], [3.613, 2.255, 6.044], [4.716, 6.711, 9.751], [7.448, 8.762, 12.096], [2.045, 9.749, 22.88], [9.051, 8.078, 24.011], [0.312, 5.641, 22.402], [0.415, 6.497, 20.479], [9.087, 2.769, 21.804], [5.208, 6.258, 15.226], [9.061, 4.652, 22.908], [5.283, 3.014, 17.464], [5.514, 8.182, 20.483], [7.302, 6.833, 24.138], [2.787, 1.142, 14.899], [7.327, 1.228, 21.585], [5.55, 1.686, 23.585], [0.429, 3.185, 17.692], [7.244, 8.88, 20.994], [3.861, 6.501, 20.367], [3.725, 9.205, 20.416], [8.81, 10.071, 19.403], [3.792, 0.35, 23.418], [7.294, 0.35, 23.429], [5.549, 8.086, 24.004], [5.889, 10.035, 19.109], [3.781, 3.754, 21.368], [5.677, 7.578, 18.441], [3.839, 1.203, 21.592], [3.804, 9.272, 24.721], [4.26, 9.674, 17.379], [9.052, 1.682, 23.601], [0.188, 0.6, 19.501], [8.947, 5.805, 15.37], [3.697, 0.737, 19.493], [3.812, 5.644, 22.401], [1.97, 1.705, 19.947], [2.051, 1.686, 23.583], [7.257, 6.3, 20.422], [2.041, 7.179, 22.204], [7.361, 5.945, 18.392], [5.496, 2.021, 19.808], [5.651, 4.776, 18.646], [0.747, 5.253, 16.125], [2.052, 2.729, 21.775], [5.562, 4.658, 22.898], [9.124, 2.125, 19.747], [0.291, 0.348, 23.428], [5.542, 7.178, 22.198], [3.802, 6.831, 24.141], [8.766, 7.363, 18.551], [0.297, 9.268, 24.729], [6.997, 6.04, 16.206], [7.38, 1.019, 19.556], [7.291, 9.271, 24.729], [8.734, 4.651, 17.615], [2.061, 4.656, 22.899], [0.302, 6.827, 24.148], [7.312, 3.722, 21.387], [7.317, 5.642, 22.4], [0.328, 3.768, 21.321], [2.458, 4.68, 18.502], [0.394, 2.423, 15.022], [5.551, 9.751, 22.869], [3.946, 5.925, 18.253], [0.378, 9.185, 20.454], [9.07, 2.485, 16.948], [8.989, 8.185, 20.338], [5.534, 2.773, 21.779], [2.048, 8.081, 24.009], [8.513, 3.66, 15.222], [0.482, 9.783, 15.105], [0.169, 1.196, 21.614], [9.055, 7.175, 22.203], [9.045, 9.745, 22.883], [1.994, 8.019, 20.33], [7.064, 0.472, 14.468], [2.013, 3.595, 15.694], [2.389, 6.736, 13.259], [0.457, 5.135, 18.279], [9.206, 9.495, 16.266], [5.311, 0.087, 14.709], [10.104, 5.064, 13.699], [1.957, 10.044, 18.553], [9.309, 3.198, 13.395], [4.361, 4.743, 16.553], [2.254, 7.402, 18.36], [6.923, 9.274, 16.717], [8.481, 1.025, 15.517], [1.061, 0.79, 14.275], [2.478, 8.859, 16.868], [4.564, 5.355, 13.597], [9.857, 7.445, 15.914], [7.198, 2.14, 17.755], [2.26, 4.108, 13.646], [4.422, 1.893, 12.989], [7.698, 4.126, 12.482], [0.482, 7.23, 12.753], [10.107, 0.836, 17.53]]}, "structure_after_r2SCAN": {"cell_angstrom": [10.5, 10.5, 30.0], "elements": "Si O Si O O O O Si Si Si O Si Si O O O O O Si O O O Si Si O O Si O O Si Si O Si O O O O O Si O O Si O O O O O Si Si O O O O Si Si O O O O O O Si Si O O O O Si O Si O O O Hf Hf O Hf Hf O Hf Hf O O O O O O O O O Hf Hf Hf O O O O O O O Hf Hf Hf Hf O O O O Hf O O O Hf O O Hf O O O O O Hf O O O O O Hf O O O O Hf O Hf Hf Hf Hf O O O O O Hf Ga Po O Po Po O O O Po O O O O Ga Po O O O O O O Po O", "tags": "11111001000011011001110101010110000100111000010100101100000111001011101122211121121121111122211112121112121211111212221211212212111211111211122111111111111111111111111", "positions_angstrom": [[6.297, 6.948, 9.742], [8.245, 9.61, 14.207], [3.317, 5.391, 12.746], [5.12, 2.766, 15.328], [7.237, 0.394, 9.987], [4.228, 0.771, 6.218], [3.615, 0.023, 8.572], [0.306, 5.356, 9.925], [8.544, 1.323, 6.333], [1.654, 8.799, 6.838], [7.317, 7.693, 6.315], [6.32, 3.353, 6.37], [5.855, 9.665, 17.443], [7.421, 3.706, 9.892], [10.498, 6.438, 8.759], [7.009, 6.177, 10.978], [8.556, 7.096, 13.482], [3.289, 8.769, 6.669], [4.272, 9.977, 7.187], [6.343, 8.532, 9.808], [0.829, 9.076, 11.692], [6.098, 8.053, 13.774], [1.027, 1.058, 6.049], [6.001, 3.132, 9.391], [3.034, 5.487, 8.234], [5.419, 2.173, 10.524], [7.544, 6.204, 6.957], [3.326, 5.085, 11.138], [8.376, 9.32, 8.198], [5.576, 1.438, 11.952], [7.866, 4.801, 10.986], [3.107, 3.1, 7.344], [0.102, 6.146, 7.179], [7.594, 2.522, 5.785], [7.888, 10.376, 5.918], [7.011, 1.553, 12.745], [9.104, 5.886, 6.65], [1.35, 9.315, 8.379], [4.428, 1.59, 14.465], [9.751, 0.144, 10.184], [9.466, 4.867, 10.676], [2.081, 4.222, 7.879], [1.308, 1.248, 7.654], [0.946, 4.78, 6.872], [2.177, 1.953, 5.271], [0.425, 1.08, 12.506], [8.712, 1.345, 7.978], [6.61, 9.683, 10.866], [7.343, 9.203, 6.918], [6.665, 4.953, 6.377], [3.757, 2.486, 17.569], [1.139, 9.95, 5.791], [5.357, 10.337, 11.622], [3.897, 5.432, 9.647], [8.544, 0.18, 9.102], [5.803, 9.532, 7.31], [6.145, 2.661, 7.848], [0.892, 7.412, 6.529], [7.179, 6.339, 8.536], [4.092, 7.663, 16.102], [1.19, 4.101, 9.31], [0.52, 0.096, 11.209], [2.012, 0.276, 8.766], [4.918, 3.121, 5.533], [1.056, 6.27, 11.027], [10.025, 1.533, 5.689], [1.744, 0.672, 10.289], [7.596, 8.371, 13.328], [4.986, 4.341, 9.296], [3.613, 2.255, 6.044], [4.692, 6.816, 9.706], [7.699, 9.022, 11.855], [2.137, 10.252, 22.511], [9.143, 8.581, 23.642], [0.404, 6.144, 22.033], [0.51, 6.987, 20.097], [9.174, 3.284, 21.435], [5.331, 6.616, 14.895], [9.152, 5.155, 22.539], [5.371, 3.473, 17.211], [5.586, 8.721, 20.147], [7.394, 7.336, 23.77], [2.867, 1.253, 14.895], [7.4, 1.773, 21.232], [5.641, 2.189, 23.216], [0.537, 3.602, 17.508], [7.322, 9.384, 20.688], [3.958, 7.032, 19.988], [3.779, 9.722, 20.075], [8.894, 10.591, 19.134], [3.884, 0.854, 23.049], [7.385, 0.853, 23.06], [5.64, 8.59, 23.635], [5.992, 10.537, 18.835], [3.868, 4.272, 20.999], [5.786, 8.113, 18.106], [3.957, 1.724, 21.226], [3.896, 9.776, 24.352], [4.352, 10.235, 17.16], [9.144, 2.185, 23.232], [0.309, 1.075, 19.174], [9.113, 6.072, 15.166], [3.77, 1.244, 19.135], [3.904, 6.148, 22.032], [2.058, 2.183, 19.629], [2.143, 2.189, 23.214], [7.413, 6.811, 20.06], [2.132, 7.682, 21.835], [7.459, 6.466, 18.046], [5.56, 2.562, 19.402], [5.756, 5.314, 18.276], [0.878, 5.6, 15.905], [2.145, 3.243, 21.424], [5.654, 5.162, 22.529], [9.2, 2.646, 19.335], [0.383, 0.851, 23.059], [5.634, 7.681, 21.829], [3.893, 7.334, 23.772], [8.787, 7.984, 18.166], [0.389, 9.771, 24.36], [7.111, 6.446, 15.888], [7.458, 1.512, 19.233], [7.383, 9.774, 24.36], [8.873, 5.179, 17.349], [2.153, 5.159, 22.53], [0.394, 7.33, 23.778], [7.4, 4.243, 21.006], [7.409, 6.146, 22.031], [0.42, 4.292, 20.91], [2.568, 5.183, 18.186], [0.519, 2.723, 14.912], [5.642, 10.254, 22.5], [4.037, 6.448, 17.882], [0.485, 9.672, 20.094], [9.197, 2.847, 16.761], [9.052, 8.706, 20.001], [5.62, 3.289, 21.426], [2.14, 8.584, 23.64], [8.562, 3.965, 15.098], [0.653, 10.054, 15.062], [0.234, 1.724, 21.254], [9.146, 7.678, 21.834], [9.137, 10.248, 22.514], [2.092, 8.497, 19.95], [7.125, 0.671, 14.403], [2.14, 3.909, 15.645], [2.616, 6.876, 13.095], [0.567, 5.572, 18.046], [9.318, 9.778, 16.102], [5.357, 0.283, 14.61], [10.218, 5.191, 13.544], [2.035, 10.561, 18.159], [9.318, 3.352, 13.327], [4.391, 5.129, 16.231], [2.331, 7.91, 17.971], [7.04, 9.888, 16.455], [8.628, 1.378, 15.243], [1.138, 1.086, 14.196], [2.615, 9.41, 16.509], [4.797, 5.531, 13.346], [9.937, 7.748, 15.724], [7.277, 2.563, 17.431], [2.465, 4.287, 13.612], [4.369, 1.99, 12.88], [7.712, 4.293, 12.505], [0.668, 7.281, 12.699], [10.199, 1.182, 17.237]]}, "run_times": ["melt and quench of 2 cells with the learned potential PET-MAD, 64 runs (167 atoms): 2,151 to 11,276 s each on 4 vCPUs (AMD EPYC, Intel Xeon).", "r²SCAN relaxation, 127 runs (167 atoms): 520 to 3,984 s each on 16 vCPUs (AMD EPYC, Intel Xeon).", "HSE06 single point, 4 runs (167 atoms): 663 to 1,108 s each on 16 vCPUs (AMD EPYC, Intel Xeon)."]}